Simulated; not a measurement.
{"material": "rutile TiO₂, as a (001) film strained 25% of the way to the lattice of SnO₂", "wanted": "its permittivity, soft modes and gap, as a capacitor's dielectric", "series": ["rutile TiO₂, as a (hkl) film strained 25% of the way to the lattice of SnO₂: the film's plane changes", "rutile TiO₂, as a (001) film strained 25% of the way to the lattice of an electrode: the electrode changes", "rutile TiO₂, as a (001) film strained towards the lattice of SnO₂: the share of the misfit changes"], "method": "Plane-wave PAW DFT in VASP 6.6.1 (a patched build, r10), at 0 K and without spin, in a neutral periodic cell, Ti₈O₁₆. It has a cutoff of 600 eV, mostly the GW potentials, a correction for Pulay stress, and 16 k-points, moved a quarter of a step off Γ. The learned potential PET-MAD searched for distortions from 33 shaken starts, and PBEsol relaxed its lowest minimum. Each functional relaxed the atoms and the lattice itself, and went on downhill wherever a vibration at Γ was unstable, alone or with a strain, whose stiffness was taken from the learned potential. So only distortions with this cell's period were tried. The film is a bulk cell with no surfaces, which can stretch and shear out of its plane. Its strain is counted from the stress-free cell's lattice in the same functional, made tetragonal at its own volume, and is positive in tension. The electrode gives only its lattice, which is relaxed in that functional without spin. The misfit is between the two crystals' lattices, each averaged to its ideal phase's symmetry. Force constants are by central differences: along all 69 directions in PBEsol, and along the soft and polar ones (16 in r²SCAN+rVV10 and 11 in the LDA) in the others, with PBEsol's between the rest. Optical permittivities and Born charges are by perturbation theory, which VASP doesn't have for meta-GGAs. So each permittivity that is labelled r²SCAN+rVV10 has that functional's structure and forces, but PBEsol's optical part and Born charges on that structure. For fields of 1 MV/cm, the atoms are relaxed at fixed strain under the field's forces on their zero-field Born charges, with the symmetry that the field leaves. Gaps are on a finer mesh through Γ. A hybrid's is for the r²SCAN+rVV10 structure, as PBEsol's gap there plus the hybrid's change from it on a coarse mesh. The dielectric-dependent hybrid is PBE0 with its share of exact exchange set to 1 over PBEsol's mean optical permittivity there.", "definitions": "Permittivities are relative and at fixed strain, for one domain with classical ions at 0 K, and have no part from moving walls, hopping defects or carriers. a, b and c are the conventional axes of the ideal rutile structure, as this cell deforms them. Where it shears them, values along a, b and c are along the three perpendicular directions that lie nearest to them. A mean is a third of the trace. A numerical range is for every force constant being 0.1 eV/Å² stiffer or softer, and a permittivity is given as over a value where a direction that carries a dipole is too flat to resolve. The permittivity between two fields is the change in electric displacement over the change in field, each applied to the relaxed cell. An axis's soft mode is the lowest transverse vibration that gives at least a tenth of the ions' permittivity along it, or else the one that gives most. Where several give about a tenth, a slight change in the forces can change which that is. Even with no strain, a film's plane can split equal vibrations, and so their share. A negative frequency is an imaginary one. A polar distortion is one that allows a polarisation which the ions on their ideal sites wouldn't, and may be only a dopant's off-centring. Shifts are from the nearest ideal sites, less the anions' mean shift. Their polarisation has no part from the electrons, and includes that of the atoms that move around a dopant or vacancy, which isn't ferroelectricity. Space groups hold within 0.012 Å, and coordinations are Hoppe's effective ones. A cell's framework is the bonds of the cations on Ti's sites, up to 1.3 times each one's mean length. The cell counts as its phase while it keeps most of the ideal framework's bonds, gains few others, and keeps roughly its shape, so it may be tilted, distorted, or rebuilt around a dopant.", "known_errors": ["Against measurements, where the first method is judged by marks that were set beforehand. In these checks alone, a cell with any polar distortion counts as having a 1/ε of 0, since none of the measured crystals is ferroelectric.", "1/ε of rutile, anatase, SnO₂ and GeO₂ at room temperature, in r²SCAN+rVV10, PBEsol and the LDA: 7 values are off by a mean 27%, 31% and 21%, or with signs −23%, −31% and −19% (mark 20%). That misses.", "1/ε of rutile, titanates and BaZrO₃ under 50 K, in r²SCAN+rVV10, PBEsol and the LDA: 6 values are off by a mean 32%, 49% and 31%, or with signs −27%, −49% and −2.7% (mark 20%). That misses.", "1/ε between undoped oxides or their axes, in r²SCAN+rVV10, PBEsol and the LDA: 20 changes are off by 23%, 24% and 26% of their mean size (mark 50%); the sign is right in 20, 20 and 20 of 20 (mark 80%). That passes. Scored again afterwards, with each polar cell's own permittivity: 20 changes are off by 24%, 26% and 26% of their mean size; the sign is right in 20, 19 and 20 of 20.", "Anatase's soft mode under strain, with no measurement on strained rutile, in r²SCAN+rVV10, PBEsol and the LDA: 3 changes are off by 113%, 121% and 62% of their mean size (mark 50%); the sign is right in 3, 3 and 3 of 3 (mark 100%). That misses.", "SrTiO₃'s permittivity between ±1 MV/cm at room temperature, from a fit that is probably extrapolated, and which of two directions in rutile a field lowers more, in r²SCAN+rVV10, PBEsol and the LDA: 1 value is off by 39%, 54% and 17%, or with signs 39%, 54% and 17% (mark 30%); the sign is right in 1, 1 and 1 of 1 (mark 100%). That misses.", "Undoped oxides' soft modes at room temperature, in r²SCAN+rVV10, PBEsol and the LDA: 11 values are off by a mean 17%, 27% and 15%, or with signs −14%, −27% and −9% (mark 15%). That misses.", "Lattice constants from rutile to RuO₂, IrO₂ and SnO₂, in r²SCAN+rVV10, PBEsol and the LDA: 6 changes are off by 10%, 17% and 16% of their mean size (mark 20%); the sign is right in 6, 6 and 6 of 6 (mark 100%). That passes.", "Undoped oxides' lattice constants at room temperature, in r²SCAN+rVV10, PBEsol and the LDA: 12 values are off by a mean 0.2%, 0.3% and 1.2%, or with signs −0.2%, −0.3% and −1.2% (mark 0.5%). That passes.", "Undoped oxides' optical permittivity, which for the first method is PBEsol's on its structure, in r²SCAN+rVV10, PBEsol and the LDA: 7 values are off by a mean 15%, 16% and 15%, or with signs 15%, 16% and 15% (mark 10%). That misses.", "Undoped oxides' gaps, mostly optical ones, in HSE06, the dielectric-dependent hybrid, r²SCAN+rVV10, PBEsol and the LDA: 18 values are off by a mean 8%, 6%, 29%, 42% and 40%, or with signs −2.6%, 3.0%, −29%, −42% and −40% (mark 10%); 11 changes are off by 38%, 20%, 38%, 48% and 43% of their mean size (mark 50%); the sign is right in 10, 11, 10, 9 and 10 of 11 (mark 80%). That passes.", "Undoped rutile TiO₂ is much too soft here. Its permittivity in r²SCAN+rVV10 is about 270 along a and 440 along c, against a measured 90 and 167 at room temperature, and 115 and 251 at 4 K (Samara and Peercy). So it probably turns polar too readily with strain or dopants. In PBEsol even the stress-free crystal distorts, by its vibration at (½, ½, ¼), which the real one doesn't.", "A ferroelectric cell's permittivity is that of one frozen domain. So a dopant or strain that makes it more polar can lower it here, and yet raise it at room temperature, by bringing the Curie point nearer. No such permittivity has a check against measurements.", "A finer k-mesh moved a soft mode's force constant by up to 0.1 eV/Å² in rutile, anatase and SrTiO₃, which is about 3% of a permittivity of 100, and 30% of one of 1,000. Equivalent axes can differ by as much. Four cases were repeated whole on finer meshes, which moved their gaps by under 1%.", "In the first 63 repeats in Quantum ESPRESSO, with other potentials, PBEsol's 1/ε differed by a median 3%. Soft crystals differed more: KTaO₃'s permittivity was about 330 here and 2,500 there, and BaO's 109 and 75.", "The learned potential slightly favours polar forms. Of the first 135 cells that were searched again from another seed, two ended lower, by 1 and 4 meV per formula unit. "], "doubts": ["Some of these results are doubtful; see the notes after them."], "static_permittivity_normal_to_the_film": {"r²SCAN+rVV10": 429, "PBEsol": 530, "LDA": 499}, "static_permittivity_along_a_b_c": {"r²SCAN+rVV10": [242, 242, 429], "PBEsol": [189, 189, 530], "LDA": [280, 280, 499]}, "mean_static_permittivity": {"r²SCAN+rVV10": 304, "PBEsol": 303, "LDA": 353}, "optical_permittivity_along_a_b_c": {"PBEsol on the r²SCAN+rVV10 structure": [7.21, 7.21, 8.83], "PBEsol": [7.03, 7.03, 8.71], "LDA": [7.33, 7.33, 8.94]}, "normal to the film": {"static_permittivity's_numerical_range": {"r²SCAN+rVV10": [396, 468], "PBEsol": [476, 600], "LDA": [458, 550]}, "permittivity_between_fields_of_±1_MV_per_cm": {"r²SCAN+rVV10": 357, "PBEsol": 473, "LDA": 325}, "polarisation_gained_in_each_field_uC_per_cm2": {"r²SCAN+rVV10": [31.5, 31.5], "PBEsol": [41.78, 41.78], "LDA": [28.7, 28.7]}, "energy_stored_in_each_field_J_per_cm3": {"r²SCAN+rVV10": [12.74, 12.74], "PBEsol": [14.07, 14.07], "LDA": [11.74, 11.74]}}, "soft_mode_along_a_b_c_per_cm": {"r²SCAN+rVV10": [112, 112, 105], "PBEsol": [97, 97, 92], "LDA": [106, 106, 101]}, "its_share_of_the_ions'_permittivity": {"r²SCAN+rVV10": [0.5, 0.5, 1.0], "PBEsol": [0.17, 0.17, 0.98], "LDA": [0.99, 0.99, 1.0]}, "the_cell's_lowest_and_highest_optical_vibration_per_cm": {"PBEsol": [-7, 782]}, "gap_eV": {"r²SCAN+rVV10": 2.23, "PBEsol": 1.91, "LDA": 1.85, "HSE06": 3.42, "dielectric-dependent hybrid": 3.04}, "dielectric-dependent_hybrid's_share_of_exact_exchange": 0.129, "space_group": {"r²SCAN+rVV10": "I2_12_12_1", "PBEsol": "I2_12_12_1", "LDA": "P4_2/mnm"}, "a_b_c_A": {"r²SCAN+rVV10": [4.625, 4.625, 2.936], "PBEsol": [4.637, 4.637, 2.924], "LDA": [4.595, 4.595, 2.902]}, "angles_deg": {"r²SCAN+rVV10": [90.0, 90.0, 90.0], "PBEsol": [90.0, 90.0, 90.0], "LDA": [90.0, 90.0, 90.0]}, "volume_per_formula_unit_A3": {"r²SCAN+rVV10": 31.39, "PBEsol": 31.44, "LDA": 30.63}, "mean_polar_shift_of_Ti_along_a_b_c_A": {"r²SCAN+rVV10": [0.0, 0.0, 0.0], "PBEsol": [0.0, 0.0, 0.0], "LDA": [0.0, 0.0, 0.0]}, "saddles_that_it_left": {"PBEsol": ["P4_2nm, with a vibration of 43i per cm, for a gain of 0.48 meV per formula unit", "Imma, with a vibration of 60i per cm, for a gain of 0.64 meV per formula unit"]}, "as_a_film": {"normal_along_a_b_c": [0.0, 0.0, 1.0], "electrode's_a_A": {"r²SCAN+rVV10": [4.747], "PBEsol": [4.769], "LDA": [4.724]}, "strain_of_a_that_sets_the_plane_percent": {"r²SCAN+rVV10": [0.89], "PBEsol": [0.96], "LDA": [0.95]}, "mean_stress_in_the_plane_GPa": {"r²SCAN+rVV10": 3.2, "PBEsol": 3.0, "LDA": 3.7}, "energy_over_the_stress-free_cell_meV_per_formula_unit": {"r²SCAN+rVV10": 6.0, "PBEsol": 5.8, "LDA": 6.9}}, "what_explains_them_in_r²SCAN+rVV10": {"by_element": {"Ti": {"mean_bond_A": 1.957, "shortest_bond_A": 1.911, "coordination": 5.9, "largest_shift_A": 0.06, "mean_PBEsol_born_charge_along_a_b_c_e": [6.1, 6.1, 7.65]}, "O": {"largest_shift_A": 0.0, "mean_PBEsol_born_charge_along_a_b_c_e": [-3.05, -3.05, -3.83]}}, "framework's_bonds": {"ideal": 48, "lost": 0, "new": 0}, "valence_edge": {"over_the_mean_potential_at_the_oxygen_cores_eV": 122.74, "elements'_shares": {"O": 0.96}}, "conduction_edge": {"over_the_mean_potential_at_the_oxygen_cores_eV": 124.97, "elements'_shares": {"Ti": 0.96}}}, "changes": {"from": "rutile TiO₂, as a (001) film at 0% biaxial strain", "1000 over the static permittivity normal to the film": {"r²SCAN+rVV10": 0.0, "PBEsol": 0.8, "LDA": -1.0, "methods_agree_on_the_sign": "no"}, "1000 over the mean static permittivity": {"r²SCAN+rVV10": 0.2, "PBEsol": 1.3, "LDA": -1.3, "methods_agree_on_the_sign": "no"}, "the permittivity between fields of ±1 MV/cm normal to the film": {"r²SCAN+rVV10": 53.0, "PBEsol": 58.0, "LDA": 53.0, "methods_agree_on_the_sign": "yes"}, "the gap, in eV": {"r²SCAN+rVV10": 0.02, "PBEsol": 0.04, "LDA": 0.01, "HSE06": 0.02, "dielectric-dependent hybrid": 0.04, "methods_agree_on_the_sign": "too close to tell"}}, "r²SCAN+rVV10_structure": {"cell_A": [[4.625, 4.625, 0.0], [4.625, -4.625, 0.0], [-4.625, 0.0, -5.871]], "fractional_positions": {"Ti": "0.3750 0.8656 0.7500; 0.1163 0.6250 0.2500; 0.8750 0.3844 0.7500; 0.2567 0.2439 0.4999; 0.6337 0.1250 0.2500; 0.0069 0.0061 0.0001; 0.7431 0.7560 0.4999; 0.4933 0.4940 0.0001", "O": "0.3750 0.1796 0.7500; 0.3750 0.5698 0.7500; 0.0548 0.7501 0.5003; 0.4449 0.7500 0.4999; 0.1251 0.3204 0.2503; 0.1249 0.9296 0.2497; 0.1950 0.5000 0.0001; 0.8750 0.0704 0.7500; 0.8750 0.6802 0.7500; 0.5550 0.2499 0.4999; 0.9455 0.2502 0.5003; 0.6251 0.4299 0.2503; 0.3051 0.0001 0.0001; 0.6952 0.9998 0.9997; 0.6249 0.8201 0.2497; 0.8045 0.4999 0.9997"}}, "notes_on_the_results": {"doubts": ["In r²SCAN+rVV10 and PBEsol a vibration is so flat that the space group, and the directions of any tilts or polarisation, aren't settled."]}, "run_times": ["a search with the learned potential PET-MAD, 3 runs (12 to 24 atoms): 35 to 63 s each on 16 vCPUs (AMD EPYC, Intel Xeon).", "PBEsol relaxation in VASP, 9 runs (12 to 24 atoms): 162 to 577 s each on 16 vCPUs (AMD EPYC, Intel Xeon).", "PBEsol forces on displaced atoms in VASP, 16 runs (24 atoms): 512 to 1,173 s each on 16 vCPUs (AMD EPYC, Intel Xeon).", "r²SCAN+rVV10 relaxation in VASP, 3 runs (12 to 24 atoms): 706 to 1,492 s each on 16 vCPUs (AMD EPYC).", "PBEsol permittivity and Born charges by perturbation theory in VASP, 3 runs (24 atoms): 1,161 to 1,247 s each on 16 vCPUs (AMD EPYC).", "r²SCAN+rVV10 forces on displaced atoms in VASP, 8 runs (24 atoms): 674 to 996 s each on 16 vCPUs (AMD EPYC, Intel Xeon).", "r²SCAN+rVV10 relaxation under constant forces in VASP, 3 runs (24 atoms): 1,693 to 1,987 s each on 16 vCPUs (AMD EPYC).", "r²SCAN+rVV10 levels on a fine mesh in VASP (24 atoms): 343 s on 16 vCPUs (Intel Xeon).", "PBEsol relaxation under constant forces in VASP (24 atoms): 858 s on 16 vCPUs (AMD EPYC).", "PBEsol levels on a fine mesh in VASP, 3 runs (24 atoms): 151 to 295 s each on 16 vCPUs (AMD EPYC, Intel Xeon).", "LDA relaxation in VASP, 3 runs (12 to 24 atoms): 456 to 877 s each on 16 vCPUs (AMD EPYC).", "LDA forces on displaced atoms in VASP, 2 runs (24 atoms): 286 to 306 s each on 16 vCPUs (Intel Xeon).", "LDA permittivity and Born charges by perturbation theory in VASP (24 atoms): 793 s on 16 vCPUs (AMD EPYC).", "LDA relaxation under constant forces in VASP (24 atoms): 552 s on 16 vCPUs (AMD EPYC).", "LDA levels on a fine mesh in VASP (24 atoms): 134 s on 16 vCPUs (Intel Xeon).", "HSE06 single point in VASP, 2 runs (24 atoms): 455 to 667 s each on 32 vCPUs (AMD EPYC, Intel Xeon).", "dielectric-dependent hybrid single point in VASP (24 atoms): 528 s on 32 vCPUs (AMD EPYC)."]}